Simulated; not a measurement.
{"formula": "CaCo", "space_group": "R-3m", "property": "magnetic moments under pressure", "method": {"name": "r²SCAN+rVV10, from cells of slightly less and more volume with the shape and atoms relaxed, at 0 K", "program": "dft", "known_error": "In our tests of r²SCAN on three strongly magnetic metals, the net moment's fall with pressure was within 12% of the measured one in two of them, but three times too small in YFe₂, and in 29 crystals whose d ln m/d ln V was 1 or more, another meta-GGA found no magnetic order in half, and typically differed by a factor of two in the rest."}, "notes": ["Its molecules, chains or layers are only weakly bound to one another, so the modulus, and any slope per GPa, is rough.", "The remaining notes are on the crystal's structure and ground state.", "r²SCAN puts the magnetic metals Cr, Fe and Co too low in energy beside many of their compounds, so one that has been made can seem unstable, most of all where that element is among its competing phases.", "r²SCAN+rVV10 can give a metal moments that are too large, or that the real one lacks, and can choose the wrong order."], "caution": "The crystal's structure or ground state is in some doubt; see the notes after the results.", "structure": {"cell": {"a": 3.866, "c": 22.974}, "sites": [["Ca", "6c", 0, 0, 0.0879], ["Co", "6c", 0, 0, 0.333]], "relaxed_in": "r²SCAN+rVV10", "starting_structure": "a calculated one from the Alexandria database"}, "values": {"log_moment_slope_with_log_volume": 0.68, "hydrostatic_bulk_modulus_GPa": 32.6}, "ground_state": {"method": "r²SCAN+rVV10", "program": "dft", "energy_above_hull_meV_per_atom": 114, "magnetic_order": "antiferromagnetic"}, "notes_on_the_results": {"notes": ["With 2% less and more volume (steps of 0.02 in ln V), and the shape and atoms relaxed, in the same magnetic order, the pressure changes by +0.70 and −0.60 GPa, which is a bulk modulus of 32.6 GPa. Each 1% of volume changes a by 0.24% and c by 0.53%.", "The integral of the spin density's size, which is 1.08 μB per atom, changes by −1.44% when squeezed and by +1.26% when stretched, so d ln m/d ln V is 0.68.", "The remaining notes are on the crystal's structure and ground state.", "Against the structure on which the magnetic orders were first compared, the lowest one's relaxation strains the crystal by up to 2.9%."]}, "run_times": {"this_property": ["r²SCAN+rVV10 relaxation in a fixed cell, 5 runs (8 atoms, 578 k-points, spin-polarised): from 12 s (1 step) to 25 s (3 steps) on 16 vCPUs (AMD EPYC), summing to 90 s."]}}